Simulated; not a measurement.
{"formula": "TbErGeBr2", "space_group": "P3m1", "property": "effective masses", "method": {"name": "r²SCAN+rVV10 without spin–orbit coupling or phonons, as the bare bands' conductivity masses, averaged over each edge's carriers at 300 K", "program": "Our DFT code and BoltzTraP2 26.3.1"}, "notes": ["A carrier's mass is the harmonic mean over directions.", "The distance to the next band is the least at one k-point, among the states within 0.1 eV of the edge.", "Real 4f levels, which are left out, can lie within the gap, and then take the place of a band edge.", "Spin–orbit coupling splits a degenerate valence top, and can make the holes' density-of-states mass lighter.", "The remaining notes are on the crystal's structure and ground state.", "Tb and Er are calculated as trivalent, with their 4f electrons held in the core, so those moments and levels are left out. Their PAW files are pslibrary's, regenerated with an added f projector that was set by agreement with VASP."], "caution": "Some of these results are doubtful; see the notes after them.", "values": {"electron_mass_mₑ": 0.3, "electron_masses_by_direction_mₑ": {"in the ab plane": 0.22, "along c": 1.1}, "electron_density_of_states_mass_mₑ": 1.0, "effective_density_of_conduction_states_at_300_K_per_cm3": 2.6e+19, "conduction_bottom_at": "M", "distance_to_the_next_conduction_band_eV": 2.51, "hole_mass_mₑ": 1.0, "hole_masses_by_direction_mₑ": {"in the ab plane": 0.71, "along c": 16}, "hole_density_of_states_mass_mₑ": 2.3, "effective_density_of_valence_states_at_300_K_per_cm3": 8.9e+19, "valence_top_at": "Γ", "distance_to_the_next_valence_band_eV": 0.0}, "structure": {"cell": {"a": 4.094, "c": 9.764}, "sites": [["Tb", "1a", 0, 0, 0], ["Er", "1b", "1/3", "2/3", 0.3231], ["Ge", "1c", "2/3", "1/3", 0.1639], ["Br", "1a", 0, 0, 0.4992], ["Br", "1b", "1/3", "2/3", 0.8191]], "relaxed_in": "r²SCAN+rVV10", "starting_structure": "a calculated one from the Open Quantum Materials Database"}, "ground_state": {"method": "r²SCAN+rVV10", "program": "our DFT code", "energy_above_hull_meV_per_atom": 1, "magnetic_order_without_4f_moments": "none"}, "notes_on_the_results": {"notes": ["Two bands meet at the valence top, to within 5 meV.", "The gap of these bands, 0.23 eV, is well under HSE06's, 0.41, so a light band's mass is probably too light.", "The remaining notes are on the crystal's structure and ground state.", "In r²SCAN+rVV10, a gap as narrow as this crystal's is often half the real one, or less."], "on_the_method": {"known_error": "These bands' gap is far from HSE06's, which our tests don't cover, and a light band's mass can then be off by a factor of two or more."}}, "run_times": {"this_property": ["Our DFT code, r²SCAN+rVV10 single point with band energies (5 atoms, 243 k-points, bands at 54 k-points): 16 s on 4 vCPUs (Intel Xeon).", "Our DFT code, r²SCAN+rVV10 single point with band energies, 5 runs (5 atoms, 243 k-points): from 4 s (bands at 217 k-points) to 14 s (bands at 320 k-points) on 16 vCPUs, summing to 43 s.", "BoltzTraP2, band interpolation and Boltzmann transport (5 atoms, 3 bands, 737 irreducible k-points): 37 s on 4 vCPUs (AMD EPYC).", "Together these used 15 vCPU-minutes."]}}